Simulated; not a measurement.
{"defect": "Al in place of Si", "place": "6.6 Å from the electrode's outer plane at interface 1, in the amorphous SiO₂", "stack": "amorphous SiO₂ between Mo(110) electrodes with 1.8 more O per nm²", "series": ["Al in place of the oxide's cation, in a stack of amorphous SiO₂ between Mo(110) electrodes with 1.8 more O per nm², by its depth"], "model": "The clean cell has 210 atoms and an area of 112 Å², with sides of 10.3 and 10.9 Å. It repeats the electrode and the oxide with no vacuum, so it's a shorted capacitor with two interfaces, whose outer planes of metal are 19.5 Å apart. The electrode is 5 atomic planes of bcc Mo(110). It has r²SCAN's lattice. The oxide has 2 O atoms beyond its formula for each interface. The learned potential PET-MAD melted the oxide and cooled it over 19 ps to its bulk's density, with springs that kept the electrode whole, the silica fully bonded and the layers from mixing. r²SCAN took the lowest of 2 such stacks, tried 14 local disturbances on it (none of the last round lowered it by over 0.06 eV), and relaxed its atoms and period. It is one model, and a real interface has many structures. A barrier comes from a straight line through the oxide's inner potentials, extended towards the metal, though in a glass they can bend. ", "method": "Plane-wave PAW DFT, with waves that fade out about a cutoff of 510 eV and end at 561, a shifted 2×2×1 k-mesh and 0.2 eV of Gaussian smearing, extrapolated to none. The meta-GGA r²SCAN and the screened hybrid HSE06 each relaxed all the atoms, and the meta-GGA LAK is a single point on r²SCAN's structures. Each functional's last run had a search for lower electronic states, and a free spin unless a note says otherwise. A hybrid gives the oxide the widest gap of these, and is the least suited to the metal. The learned potential PET-MAD relaxed 15 starts at this site. r²SCAN relaxed 4 of the resulting forms, and then the lowest with its ions moved as for a higher and a lower charge. HSE06 began from r²SCAN's lowest, from any near rival of another charge, and with those moves if a level lay near the Fermi level. Before r²SCAN's lowest form was chosen, another learned potential relaxed 64 distortions of the best so far, which gave no new form to try. The lattice is the clean stack's. Every formation energy includes r²SCAN's step to a 4×4×1 mesh, which is −0.02 eV. The oxide's band edges are its bulk's in the same functional, lined up by the potential at its inner atoms. A glass's lie in the tails of its bands. The cell is neutral, so any charge on the defect comes from the electrodes, whose Fermi level sets it. Every value is for this cell's 8.9 × 10¹³ defects per cm², with no correction to a lone defect. Inside the oxide that density favours smaller charges, lowers a positive defect's levels and raises a negative one's. No value has vibrations or temperature.", "known_errors": "Against 10 measured barriers for electrons, in stacks with stoichiometric interfaces, HSE06 was 1.34 eV off on average (42% of their size), mostly too low. That failed our check, as it did no better between like cases than predicting no change. Against 8 measured barriers for electrons, in stacks with oxidised interfaces, HSE06 was 0.80 eV off on average (25% of their size), mostly too low. That failed our check, as it did no better between like cases than predicting no change. A defect's shift of the barrier had the measured sign in 9 of 9 cases in HSE06, as a median over sites, though 7 of those medians were under 0.1 eV. No formation energy or size of a shift was checked. Where this model's barriers differ from a real gate's, a defect inside the oxide can take another charge there, and its energy differs by about its charge times that. In r²SCAN, doubling the cell's area (at one k-point) lowered the formation energies of charged defects inside the oxide by 0.07 to 0.21 eV in HfO₂ (four cases, averaging 3.5% of their mean size) and by 0.4 to 0.5 eV in SiO₂ (three, 23%). It moved two in amorphous Al₂O₃ by −0.1 and +0.7 eV, the second of which had rebuilt the small cell's glass, and two at an interface by up to 0.06 eV. A harder search, from other random starts, agreed within 0.02 eV in 22 of 23 sampled cases, and lowered one O vacancy in a glass by 1.4 eV (23%). Both used only PET-MAD. Further starts from another learned potential lowered 5 of 50 cases by over 0.1 eV, by a median of 0.4 eV (19%) and up to 4.8, and the method says whether this case had those. No search annealed, so a lower form can still be missed, above all in a glass.", "notes": ["In r²SCAN the bonding also changed over 5 Å from the defect (Mo7–O154, Mo11–O122 and Mo76–O193), which is particular to this model, and the bands' shifts include that dipole.", "By a continuum model that is good to about a factor of two, with a charge of −1 its periodic copies raise the formation energy by roughly 0.2 eV, against a lone defect's between the same electrodes."], "conventions": "A formation energy exchanges atoms with fcc Al and Si. A solid element has its r²SCAN structure and no spin, and a hybrid's energy for a metal is a doubtful zero. Edges and peaks count from the Fermi level, and the near atoms' places from the defect, with z rising through the oxide from interface 1 to 2. The barrier runs from the Fermi level to the oxide's conduction edge, and HSE06's is for its own relaxed stack. The bands' shift fades towards a far electrode because the two are shorted. A peak is one in the density of Kohn–Sham states on the oxide's atoms near the defect, between −5 and +2.8 eV, and isn't a charge transition level. An orbital of both spins that lay wholly on those atoms would count as two states. The defect's charge state counts from the clean site, and is inferred from the count of electrons, the spin and the electrode's gain of Bader electrons, where those agree. Other charge states are given if they were found within 0.7 eV in r²SCAN, or 0.35 in HSE06. The electrode's gain is a tenth to four fifths of the charge, since the oxide's polarisation offsets part of it, and its outer layer can take part.", "the_site_in_the_clean_stack_in_r²SCAN": [{"atom": "Si107", "bonds_angstrom": ["O 1.61", "O 1.62", "O 1.62", "O 1.64"], "bader_charge": 3.36}], "formation_energy_eV": {"HSE06": -0.36, "LAK": -0.82}, "inferred_charge_state": {"HSE06": "−1", "LAK": "−1", "r²SCAN": "−1"}, "electron_barrier_of_the_clean_interface_eV": {"HSE06": 2.97, "LAK": 2.46, "r²SCAN": 2.7}, "agreement_of_the_functionals": {"formation_energy": "the same sign in all, with a spread of 0.46 eV, or 79% of its mean size"}, "relaxed_structure": {"HSE06": {"bonds_angstrom": {"Al211": {"O181": 1.74, "O101": 1.74, "O146": 1.75, "O83": 1.77}}, "largest_move_of_a_host_atom_angstrom": {"within 5 Å": 0.25, "beyond": 0.14}, "near_atoms_angstrom": {"Al211": [0.0, 0.0, 0.0], "O181": [-0.11, 1.63, 0.6], "O101": [1.49, -0.84, 0.33], "O146": [0.04, 0.3, -1.72], "O83": [-1.42, -0.99, 0.37], "Si167": [-0.6, -0.61, -2.82], "Si184": [0.42, 3.04, 0.14], "Si109": [-2.3, -2.29, 0.24], "Si116": [2.59, -1.75, 0.98], "O185": [-0.48, -2.18, -2.48], "O192": [1.96, 2.99, -0.4], "O132": [0.61, 0.78, 3.46], "O155": [2.96, 1.39, 1.89], "O163": [-2.16, -0.18, -3.14], "O194": [-1.43, -3.51, -0.44], "O177": [2.0, -2.38, 2.37], "O153": [-0.4, 3.79, -1.07]}}, "r²SCAN": {"bonds_angstrom": {"Al211": {"O101": 1.74, "O181": 1.74, "O146": 1.75, "O83": 1.77}}, "new_bonds_between_host_atoms_angstrom": {"Mo7–O154": 2.26, "Mo11–O122": 2.49, "Mo76–O193": 2.62}, "largest_move_of_a_host_atom_angstrom": {"within 5 Å": 0.28, "beyond": 0.59}}}, "electrons": {"HSE06": {"oxide_edges_nearest_the_defect_in_the_clean_stack_eV": {"valence": -4.56, "conduction": 2.91}, "those_edges_as_the_layer_of_defects_shifts_them_eV": {"valence": -3.56, "conduction": 3.91}, "peaks_that_it_adds_in_that_gap": [{"eV": -3.27, "state": "filled", "states_on_the_near_atoms": 5.8, "mostly_on": ["O101", "O181", "O83", "O146"]}], "bader_electrons_gained_by_the_electrode": -0.37, "bader_charges": {"Al211": 2.6, "O181": -1.67, "O101": -1.68, "O146": -1.67, "O83": -1.67}, "their_changes_from_the_clean_stack": {"O181": 0.0, "O101": 0.0, "O146": 0.01, "O83": 0.0}, "spin_on_the_near_atoms_muB": 0.0, "shift_of_the_oxide's_bands_eV_by_distance_from_that_interface": {"4 Å": 0.48, "8 Å": 1.04, "11 Å": 0.82, "13 Å": 0.44, "16 Å": 0.2}}, "LAK": {"oxide_edges_nearest_the_defect_in_the_clean_stack_eV": {"valence": -3.8, "conduction": 2.42}, "those_edges_as_the_layer_of_defects_shifts_them_eV": {"valence": -2.86, "conduction": 3.36}, "peaks_that_it_adds_in_that_gap": [{"eV": -2.59, "state": "filled", "states_on_the_near_atoms": 5.7, "mostly_on": ["O101", "O83", "O181", "O146"]}], "bader_electrons_gained_by_the_electrode": -0.4, "bader_charges": {"Al211": 2.61, "O101": -1.69, "O181": -1.69, "O146": -1.69, "O83": -1.69}, "their_changes_from_the_clean_stack": {"O101": 0.0, "O181": 0.0, "O146": 0.01, "O83": 0.0}, "spin_on_the_near_atoms_muB": 0.0, "shift_of_the_oxide's_bands_eV_by_distance_from_that_interface": {"4 Å": 0.43, "8 Å": 0.97, "11 Å": 0.75, "14 Å": 0.37, "16 Å": 0.19}}, "r²SCAN": {"oxide_edges_nearest_the_defect_in_the_clean_stack_eV": {"valence": -3.7, "conduction": 2.66}, "those_edges_as_the_layer_of_defects_shifts_them_eV": {"valence": -2.76, "conduction": 3.6}, "peaks_that_it_adds_in_that_gap": [{"eV": -2.49, "state": "filled", "states_on_the_near_atoms": 5.6, "mostly_on": ["O101", "O83", "O181", "O146"]}], "bader_electrons_gained_by_the_electrode": -0.4, "bader_charges": {"Al211": 2.61, "O101": -1.68, "O181": -1.67, "O146": -1.67, "O83": -1.68}, "their_changes_from_the_clean_stack": {"O101": 0.0, "O181": 0.0, "O146": 0.01, "O83": 0.0}, "spin_on_the_near_atoms_muB": 0.0, "shift_of_the_oxide's_bands_eV_by_distance_from_that_interface": {"4 Å": 0.43, "8 Å": 0.97, "11 Å": 0.74, "14 Å": 0.37, "16 Å": 0.19}}}, "run_times": ["search of the defect's forms with the learned potential PET-MAD (210 atoms): 112 s on 16 vCPUs (AMD EPYC).", "relaxation with r²SCAN, 8 runs (210 atoms): 91 to 1,089 s each on 16 vCPUs (AMD EPYC).", "single point with r²SCAN, 4 runs (210 atoms): 262 to 771 s each on 16 vCPUs (AMD EPYC).", "relaxations with a learned potential, and not DFT (210 atoms): 10 s on one shared H100.", "single point with HSE06, 3 runs (210 atoms): 164 to 191 s each on one H200.", "relaxation with HSE06 (210 atoms): 43 s on one H100.", "relaxation with HSE06 (210 atoms): 49 s on one H200.", "single point with LAK, 2 runs (210 atoms): 1,260 to 1,824 s each on 16 vCPUs (AMD EPYC)."]}